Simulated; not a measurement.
{"material": "amorphous Hf₄₆Ti₂₉Al₁₄Si₁₁ oxide", "family": "amorphous high-κ oxides", "design": {"base": "Hf", "second": "Al", "second_percent": 14, "third": "Si", "third_percent": 11, "fourth": "Ti", "fourth_percent": 29, "nitrogen": 0}, "nominal_atomic_percent": {"Al": 4.78, "Hf": 15.7, "O": 65.87, "Si": 3.75, "Ti": 9.9}, "method": "One cell of this glass, which learned potentials quenched from the melt and DFT then relaxed. One cell's values scatter about the glass's. Springs kept the hot anions from pairing. So fast a quench leaves more disorder than a real glass has, and the composition may really crystallise or unmix. VASP then calculated the cells in r²SCAN+rVV10 at one k-point, without spin. A cell counts as relaxed if no force is over 0.15 eV/Å. A learned potential proposes how the ions follow a strain or a field, and directions in which it slides are pinned. That can leave one cell's modulus a fifth too high. The moduli are Voigt's averages, an upper bound. Neighbours are counted within 1.32 times the cation's usual distance to its three nearest anions, and their means are over the cations. The mean bond length averages each kind of bond's median. The formation energy is from the elements' crystals and molecules, whose runs had their own cutoff and k-meshes, with no correction. The electrons' responses are plain r²SCAN's. The spectrum is of independent electrons on a finer mesh, with the empty bands raised by HSE06's shift. Tauc's line is fitted where α is 30,000 to 200,000 per cm, and no gap is given where it ends well below the cells' lowest transitions. The index is at 633 nm, from ε∞ in a finite field, with that spectrum's dispersion.", "check_against_measurements": {"summary": "Against measurements on dense films and bulk glasses of oxides and oxynitrides, this method's mean error, and its root-mean-square error in a change, were: density 1% low and 5% (45 cases); Young's modulus 18% low and 21% (29 cases); index 1% high and 3% (34 cases); dielectric constant κ 3% low and 37% (76 cases); Tauc gap 13% low and 23% (31 cases, and 1 with no value). Over amorphous materials of all sorts, they were 1% high and 2% for 50 bond lengths, and 1% high and 13% for 53 coordination numbers. No formation energy or thermal conductivity was compared.", "properties": {"density": {"bar": "met", "least_change_taken_as_resolved": "12%"}, "Young's modulus": {"bar": "missed, with an error in a change of 21% (23% among films), against a bar of 11% and 64% for predicting no change", "least_change_taken_as_resolved": "26%"}, "refractive index": {"bar": "missed, with an error in a change of 4.1% among films, against a bar of 3.5% and 19% for predicting no change", "least_change_taken_as_resolved": "7%"}, "dielectric constant κ": {"bar": "missed, with an error in a change of 37% (45% among films), against a bar of 15% and 90% for predicting no change", "least_change_taken_as_resolved": "57%"}, "Tauc gap": {"bar": "missed, with an error in a change of 23%, against a bar of 9% and 39% for predicting no change", "least_change_taken_as_resolved": "26%"}, "mean bond length": {"bar": "missed, with an error in a change of 2.7% among films, against a bar of 2% and 22% for predicting no change", "least_change_taken_as_resolved": "4%"}, "mean coordination number": {"bar": "missed, with an error in a change of 13% (15% among films), against a bar of 10% and 69% for predicting no change", "least_change_taken_as_resolved": "17%"}}}, "atoms_in_the_cell": {"Al": 6, "Hf": 16, "O": 67, "Si": 3, "Ti": 10}, "density_g_per_cm3": 6.475, "youngs_modulus_gpa": 150.809, "mean_coordination": 5.829, "mean_bond_length_angstrom": 2.0, "formation_energy_ev_per_atom": -3.464, "static_dielectric_constant": 15.57, "refractive_index": 2.074, "tauc_gap_ev": 4.332, "bulk_modulus_gpa": 133.13, "shear_modulus_gpa": 57.508, "electronic_dielectric_constant": 4.149, "hse06_gap_between_levels_at_gamma_ev": 4.374, "failures": [], "structure_from_the_learned_potential": {"cubic_cell_side_angstrom": 10.625, "positions_angstrom": {"Al": [[5.004, 1.844, 5.507], [9.485, 7.258, 1.091], [1.114, 5.111, 6.589], [8.095, 8.525, 7.538], [10.523, 7.993, 5.587], [1.471, 4.258, 3.45]], "Hf": [[5.65, 0.082, 7.822], [8.635, 0.7, 8.813], [0.571, 2.009, 5.263], [4.982, 4.609, 3.99], [5.488, 1.02, 0.44], [3.113, 1.768, 8.774], [8.894, 5.078, 3.78], [2.338, 7.241, 3.991], [2.789, 9.058, 1.09], [4.436, 4.654, 7.198], [6.964, 5.012, 0.931], [7.887, 2.827, 6.124], [7.858, 1.962, 3.138], [2.985, 1.228, 3.118], [3.787, 4.011, 0.877], [2.678, 9.907, 6.429]], "O": [[10.584, 1.026, 9.167], [4.77, 5.928, 5.567], [9.469, 1.348, 6.622], [9.051, 9.013, 5.921], [9.419, 9.416, 8.568], [8.429, 0.348, 0.117], [3.996, 0.956, 6.83], [7.643, 10.361, 7.141], [2.841, 5.785, 10.472], [7.961, 3.796, 2.321], [1.875, 4.514, 1.6], [6.72, 8.849, 8.786], [6.659, 1.299, 9.252], [1.236, 9.111, 10.349], [2.578, 4.948, 7.479], [5.113, 4.808, 10.031], [6.88, 7.618, 6.385], [3.71, 2.155, 0.181], [6.238, 9.574, 0.621], [6.586, 0.666, 2.243], [2.937, 5.33, 3.812], [1.59, 10.496, 2.224], [0.114, 6.318, 0.318], [3.944, 8.243, 10.368], [4.198, 3.415, 5.538], [10.211, 0.18, 4.713], [0.891, 8.986, 6.955], [7.162, 8.828, 2.956], [4.681, 0.618, 4.207], [9.776, 8.773, 2.033], [6.454, 3.028, 4.454], [4.469, 9.156, 7.284], [2.144, 0.642, 4.961], [3.231, 8.16, 5.491], [7.716, 0.75, 4.816], [7.817, 4.743, 9.727], [1.05, 3.964, 5.255], [9.263, 2.889, 4.433], [0.089, 5.325, 3.197], [4.448, 0.279, 9.439], [3.83, 8.511, 2.905], [6.275, 1.756, 6.715], [2.19, 10.608, 8.294], [5.613, 8.751, 4.75], [1.386, 2.235, 7.194], [3.968, 2.982, 2.743], [1.668, 3.053, 9.587], [8.38, 6.162, 1.865], [0.985, 6.596, 5.669], [6.291, 2.949, 0.444], [4.681, 2.986, 8.403], [6.662, 4.364, 7.483], [5.172, 5.09, 1.986], [4.073, 0.053, 1.715], [8.596, 4.743, 5.98], [1.963, 7.259, 1.857], [9.226, 0.557, 2.473], [10.469, 4.599, 7.83], [9.082, 7.045, 4.564], [4.714, 6.627, 8.002], [0.786, 8.598, 4.127], [1.342, 2.446, 3.346], [8.347, 8.288, 0.184], [8.769, 6.876, 7.93], [8.479, 2.798, 8.295], [6.186, 6.921, 0.027], [6.782, 5.928, 3.989]], "Si": [[8.832, 0.032, 5.752], [1.56, 5.975, 0.883], [6.802, 8.374, 10.32]], "Ti": [[0.049, 10.006, 3.058], [7.328, 7.595, 4.463], [6.575, 3.299, 9.106], [4.455, 6.613, 9.786], [8.581, 5.163, 7.878], [5.006, 7.669, 6.309], [5.375, 9.662, 3.192], [0.615, 9.758, 8.813], [0.318, 2.825, 8.521], [8.14, 9.915, 1.508]]}}, "structure_relaxed_by_dft": {"cubic_cell_side_angstrom": 10.606, "positions_angstrom": {"Al": [[5.01, 1.842, 5.493], [9.47, 7.253, 1.087], [1.109, 5.1, 6.6], [8.084, 8.509, 7.515], [10.501, 7.974, 5.586], [1.464, 4.249, 3.454]], "Hf": [[5.641, 0.074, 7.806], [8.63, 0.71, 8.797], [0.578, 2.006, 5.274], [4.97, 4.586, 3.966], [5.477, 1.017, 0.437], [3.111, 1.759, 8.755], [8.893, 5.076, 3.776], [2.31, 7.209, 3.978], [2.791, 9.04, 1.094], [4.436, 4.645, 7.176], [6.95, 5.005, 0.929], [7.873, 2.823, 6.108], [7.844, 1.962, 3.124], [2.977, 1.227, 3.109], [3.763, 4.0, 0.858], [2.679, 9.877, 6.415]], "O": [[10.577, 1.049, 9.155], [4.777, 5.908, 5.544], [9.455, 1.356, 6.621], [9.055, 9.007, 5.932], [9.404, 9.417, 8.554], [8.447, 0.358, 0.124], [3.991, 0.944, 6.815], [7.63, 10.347, 7.122], [2.83, 5.772, 10.46], [7.942, 3.8, 2.326], [1.86, 4.498, 1.606], [6.711, 8.827, 8.754], [6.648, 1.273, 9.246], [1.24, 9.091, 10.334], [2.575, 4.927, 7.487], [5.083, 4.786, 9.987], [6.875, 7.613, 6.359], [3.702, 2.133, 0.187], [6.231, 9.574, 0.596], [6.575, 0.664, 2.235], [2.932, 5.304, 3.812], [1.591, 10.477, 2.213], [0.104, 6.306, 0.297], [3.947, 8.228, 10.346], [4.18, 3.399, 5.53], [10.196, 0.184, 4.719], [0.899, 8.959, 6.945], [7.124, 8.799, 2.925], [4.668, 0.618, 4.203], [9.767, 8.763, 2.026], [6.425, 3.002, 4.452], [4.448, 9.135, 7.278], [2.137, 0.639, 4.953], [3.224, 8.125, 5.476], [7.704, 0.775, 4.813], [7.793, 4.743, 9.694], [1.034, 3.96, 5.261], [9.245, 2.904, 4.422], [0.117, 5.368, 3.205], [4.431, 0.276, 9.415], [3.821, 8.482, 2.902], [6.267, 1.757, 6.722], [2.179, 10.596, 8.267], [5.601, 8.734, 4.746], [1.398, 2.245, 7.213], [3.97, 2.973, 2.725], [1.702, 3.082, 9.614], [8.37, 6.156, 1.862], [0.972, 6.579, 5.68], [6.296, 2.944, 0.428], [4.676, 2.965, 8.382], [6.637, 4.367, 7.464], [5.159, 5.077, 1.965], [4.073, 0.037, 1.715], [8.574, 4.749, 5.973], [1.953, 7.248, 1.848], [9.208, 0.552, 2.497], [10.444, 4.584, 7.833], [9.063, 7.049, 4.553], [4.71, 6.61, 7.976], [0.78, 8.584, 4.127], [1.337, 2.445, 3.348], [8.325, 8.276, 0.187], [8.789, 6.88, 7.902], [8.42, 2.796, 8.267], [6.173, 6.898, 0.02], [6.78, 5.897, 3.971]], "Si": [[8.815, 0.036, 5.747], [1.543, 5.957, 0.884], [6.782, 8.355, 10.292]], "Ti": [[0.052, 9.997, 3.057], [7.302, 7.571, 4.44], [6.556, 3.273, 9.07], [4.439, 6.595, 9.763], [8.558, 5.164, 7.869], [4.98, 7.653, 6.294], [5.36, 9.641, 3.18], [0.625, 9.729, 8.791], [0.354, 2.847, 8.555], [8.129, 9.898, 1.5]]}}, "run_times": ["melt and quench on the learned potential PET-MAD-S 1.6 (with VASP's single points, to correct its pressure), 6 runs (100 to 102 atoms): 6,930 to 21,890 s each on 4 vCPUs (AMD EPYC).", "r²SCAN+rVV10 relaxation in VASP, 6 runs (100 to 102 atoms): 427 to 6,207 s each on 16 vCPUs (AMD EPYC, Intel Xeon).", "r²SCAN response to a field in VASP, 4 runs (100 to 102 atoms): 892 to 2,267 s each on 16 vCPUs (AMD EPYC, Intel Xeon).", "r²SCAN+rVV10 force constants in VASP, 4 runs (100 to 102 atoms): 647 to 1,504 s each on 16 vCPUs (AMD EPYC, Intel Xeon).", "r²SCAN+rVV10 elastic constants in VASP, 6 runs (100 to 102 atoms): 1,078 to 1,934 s each on 16 vCPUs (AMD EPYC, Intel Xeon).", "HSE06 levels in VASP, 4 runs (100 to 102 atoms): 191 to 322 s each on 16 vCPUs (AMD EPYC, Intel Xeon).", "r²SCAN optical spectrum in VASP, 4 runs (100 to 102 atoms): 603 to 1,036 s each on 16 vCPUs (AMD EPYC, Intel Xeon)."]}